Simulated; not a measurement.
{"formula": "Ba2PoF2", "space_group": "I4/mmm", "property": "Bader charges", "method": {"name": "r²SCAN+rVV10, with Bader's analysis of the density", "program": "our DFT code", "known_error": "In our tests on over 100 crystals, our DFT code's and VASP's mean charges of an element differed by 0.01 e in the median, and by about 0.3 e at most, in perchlorates, where our DFT code's match a calculation with all the electrons."}, "notes": ["A Bader charge is not an oxidation state: in a salt it's usually smaller, and in an alloy it also counts how the atoms share the space.", "Our own script averages the atoms' charges, and gives any maximum of the density on a bond between two like atoms of a non-metal or metalloid to those atoms.", "The values leave out spin–orbit coupling.", "The remaining notes are on the crystal's structure and ground state.", "Nearly all the compounds of Po from which the hull is built are copies of like elements' compounds, so a missing competing phase is likelier than usual.", "Without spin–orbit coupling, the gap in r²SCAN+rVV10 of a compound of Pb, Bi or Po can be far wider than the real one, as it is in PbTe and Bi₂Te₃.", "With spin–orbit coupling a gap in r²SCAN+rVV10 is usually too narrow, so it needn't be nearer the real one than the gap without."], "structure": {"cell": {"a": 4.429, "c": 13.908}, "sites": [["Ba", "4e", 0, 0, 0.3539], ["Po", "2a", 0, 0, 0], ["F", "4d", 0, 0.5, 0.25]], "relaxed_in": "r²SCAN+rVV10", "starting_structure": "a guess, made by putting other elements into another crystal's structure, with its cell estimated from like compounds, by learned potentials and a fit to DFT's volumes"}, "values": {"mean_charges_e": {"Ba": 1.55, "Po": -1.37, "F": -0.86}, "mean_basin_volumes_Å3": {"Ba": 26.1, "Po": 53.3, "F": 15.4}}, "ground_state": {"method": "r²SCAN+rVV10", "program": "our DFT code", "energy_above_hull_meV_per_atom": 0, "magnetic_order": "none"}, "run_times": {"this_property": ["Our DFT code, r²SCAN+rVV10 single point with Bader charges (5 atoms, 288 k-points): 14 s on 4 vCPUs (AMD EPYC)."]}}